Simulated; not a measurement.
{"formula": "C14H10N2O5Zn", "space_group": "P2/c", "property": "refractive index and optical absorption", "method": {"name": "r²SCAN+rVV10 by independent particles, moved to HSE06's gap, without excitons, local fields, phonons or spin–orbit coupling", "program": "dft", "known_error": "In our tests on 54 crystals with direct gaps over 1.2 eV, it missed the refractive index measured below the gap by 3% on average, while Abbe numbers were about a quarter too high, and absorption near the edge was often only half the measured."}, "notes": ["Local fields would lower the index and the absorption most for light polarised perpendicular to its layers. In our tests on four layered semiconductors, that index less the one within the layers was 0.2 to 0.6 too high, so a large birefringence may be half the real one, and a small one many times too small or of the wrong sign.", "The onsets share the error of HSE06's gap. In our tests on 150 semiconductors to which it gave 1 to 4 eV, HSE06 missed the measured gap by 0.3 eV on average, and was up to about 1 eV too narrow in ionic ones.", "Coordinates of k are in the reciprocal axes of the conventional cell.", "The remaining notes are on the crystal's structure and ground state.", "The gap in r²SCAN+rVV10 is typically 20 to 30% too narrow, by our tests."], "structure": {"cell": {"a": 14.438, "b": 6.375, "c": 6.872, "beta": 92.32}, "sites": [["N", "4g", 0.4602, 0.0347, 0.4785], ["H", "4g", 0.0286, 0.4076, 0.8481], ["H", "4g", 0.1754, 0.4722, 0.0578], ["H", "4g", 0.2904, 0.1204, 0.3953], ["H", "4g", 0.3341, 0.3927, 0.634], ["H", "4g", 0.4701, 0.3734, 0.099], ["Zn", "2e", 0, 0.1887, 0.25], ["C", "4g", 0.128, 0.0842, 0.9281], ["C", "4g", 0.2228, 0.1681, 0.9701], ["C", "4g", 0.2354, 0.3731, 0.038], ["C", "4g", 0.2994, 0.0389, 0.9474], ["C", "4g", 0.3244, 0.448, 0.0819], ["C", "4g", 0.3882, 0.1128, 0.9957], ["C", "4g", 0.4006, 0.3191, 0.0622], ["O", "2e", 0, 0.4971, 0.25], ["O", "4g", 0.0579, 0.1939, 0.9668], ["O", "4g", 0.1213, 0.097, 0.3537]], "relaxed_in": "r²SCAN+rVV10", "starting_structure": "a measured one from the Crystallography Open Database"}, "values": {"refractive_index_at_long_wavelengths": 1.88, "electronic_permittivity": 3.53, "refractive_index_at_589_nm": 1.99, "refractive_index_at_589_nm_by_polarisation": {"along c": 1.59, "along b": 1.98, "perpendicular to the bc plane": 2.32}, "birefringence_at_long_wavelengths": 0.576, "birefringence_at_589_nm": 0.728, "abbe_number": 8.9, "onset_of_direct_absorption_at_1_per_μm_eV": 3.01, "onset_above_band_gap_eV": 0.14, "onset_of_direct_absorption_at_10_per_μm_eV": 3.48, "direct_absorption_at_589_nm_per_μm": 0, "efficiency_of_an_ideal_solar_cell_0.5_μm_thick_by_direct_absorption_percent": 4.5}, "ground_state": {"method": "r²SCAN+rVV10", "program": "dft", "energy_above_hull_meV_per_atom": 231, "magnetic_order": "none"}, "notes_on_the_results": {"notes": ["Every transition is moved up by 0.90 eV, which makes the least direct gap 2.87 eV, as in HSE06. That is also its band gap.", "The transition across r²SCAN+rVV10's least direct gap, at the zone-boundary point k = (0.5, 0, 0), is forbidden or nearly so: its Kane energy 2|p|²/m is under 0.01 eV. The first transition at that point whose mean Kane energy is 1 eV or more lies 0.79 eV higher.", "Some polarisation reaches 1 per μm at 2.95 eV, and at 3.63 eV all of them do, a spread of 0.68 eV. The first polarisation lies at 27° from c and the last nearly perpendicular to the ab plane, 32° apart.", "Up to 10 eV, the mean ε₂, smoothed by 0.1 eV, has 6 peaks, of which the lowest in energy and the most prominent are 7.9 at 3.6 eV, 1.8 at 4.3 eV, 3.0 at 4.9 eV and 3.5 at 5.5 eV.", "Sunlight (AM1.5G) offers 2.6 mA/cm² above the band gap of 2.87 eV, of which a film 500 nm thick on a mirror, with no reflection at its front, absorbs 1.9. With only the radiative loss of a perfect absorber with that gap, a film's efficiency would be 4.5%."]}, "run_times": {"this_property": ["HSE06 single point with band energies (64 atoms, 18 k-points, bands at 8 k-points): 35 s on 32 vCPUs (AMD EPYC).", "r²SCAN+rVV10 single point with independent-particle optics (64 atoms, 24 k-points, 272 bands, k·p interpolation between the k-points): 74 s on 16 vCPUs (AMD EPYC).", "r²SCAN+rVV10 single point with independent-particle optics (64 atoms, 24 k-points, 1 k-point for the optics, 83 empty bands): 33 s on 16 vCPUs (AMD EPYC).", "Together these used 47 vCPU-minutes."]}}